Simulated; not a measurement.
{"formula": "La4Sn2O", "space_group": "I4/mmm", "property": "electric field gradients and quadrupole couplings", "method": {"name": "r²SCAN", "program": "dft", "known_error": "In our tests on 74 crystals, none a known magnet or with a U, 83 quadrupole couplings lay typically 10% from the measured ones, but small ones can be far off, and in four salts with nearly degenerate d orbitals Fe's Mössbauer splittings were mostly 1.6 to 3 times too large."}, "notes": ["The gradients are for atoms at rest. Vzz is the tensor's principal value of largest size. A coupling is the size of eQVzz/h, for the isotope's tabulated quadrupole moment Q (Stone, IAEA, INDC(NDS)-0833, 2021). A site's number counts its element's sites in the structure's order.", "Spin–orbit coupling is left out, which can move the gradients at and beside Sn. In our tests it moved some heavy elements' by next to nothing, and Bi's in Bi₂Se₃ by over half.", "The gradients are those of the magnetic state, whose order, uneven filling of the orbitals or slight distortion can give a site a gradient or an asymmetry that the structure's symmetry forbids. Where it makes a site's atoms differ, the largest is given. An NQR line leaves out the hyperfine field of that order, which would split it.", "The remaining notes are on the crystal's structure and ground state.", "r²SCAN can give a metal moments that are too large, or that the real one lacks, and can choose the wrong order."], "caution": "Some of these results are doubtful; see the notes after them.", "structure": {"cell": {"a": 4.851, "c": 17.877}, "sites": [["La", "4c", 0, 0.5, 0], ["La", "4e", 0, 0, 0.1767], ["Sn", "4e", 0, 0, 0.3624], ["O", "2a", 0, 0, 0]], "relaxed_in": "r²SCAN", "starting_structure": "a calculated one from the Alexandria database"}, "values": {"sites": {"La1": {"Vzz_1e21_V_per_m2": -16.2, "asymmetry": 0.87, "Vzz_axis": "at right angles to c (towards a neighbouring O)", "isotope": "139La", "quadrupole_coupling_size_MHz": 80.6, "highest_NQR_line_MHz": 15.9}, "La2": {"Vzz_1e21_V_per_m2": 4.65, "asymmetry": 0.0, "Vzz_axis": "along c (along its bonds to O and Sn)", "isotope": "139La", "quadrupole_coupling_size_MHz": 23.1, "highest_NQR_line_MHz": 4.96}, "Sn": {"Vzz_1e21_V_per_m2": -3.93, "asymmetry": 0.0}, "O": {"Vzz_1e21_V_per_m2": 5.4, "asymmetry": 0.0, "isotope": "17O", "quadrupole_coupling_size_MHz": 3.34, "highest_NQR_line_MHz": 1.0}}}, "ground_state": {"method": "r²SCAN", "program": "dft", "energy_above_hull_meV_per_atom": 34, "magnetic_order": "ferromagnetic"}, "notes_on_the_results": {"notes": ["At Sn and O, a coarser mesh of k-points may change the gradient by up to a quarter, or by 0.04 × 10²¹ V/m² where it is small.", "Where the asymmetry is near 1, Vzz's sign and axis say little."]}, "run_times": {"this_property": ["r²SCAN single point with electric field gradients, 2 runs (7 atoms, spin-polarised): 27 s (1,125 k-points) and 44 s (1,944 k-points) on 16 vCPUs (AMD EPYC)."]}}